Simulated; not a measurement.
{"formula": "Nb4As3", "space_group": "Cmcm", "property": "orbital make-up of the electronic states", "method": {"name": "r²SCAN, with Löwdin's projections of the states", "program": "our DFT code", "known_error": "In our tests on 61 crystals, our DFT code and VASP agreed within 0.05 eV on a centre and 1 point on a share nine times in ten, but another choice of orbitals often changes a share by 10 to 60% of itself, and typically moves a centre by 0.1 eV, or by 0.3 for an early metal's d and 0.7 for a metal's p."}, "notes": ["Our DFT code projects the states on free atoms' orbitals, made orthogonal by Löwdin's method, and our own script averages over energy, so counts and shares are approximate.", "A shell's centre is the mean energy of the middle 80% of its filled states, over all its element's atoms, and its marks are the means around their 10% and 90% points. Its count includes its share of the bonds, so a formally empty shell has one too.", "Energies are from the Fermi level, and states are counted down to −17 eV. A shell may have gaps between its marks, so its centre is a mean and needn't be a level. Weight in a distant band can pull a mark far out, and the centre too.", "Densities of states are of both spins, and are converged to about 5%, except beside narrow peaks and in dips. Those at the Fermi level are averaged over about 0.1 eV, so beside a steep edge they take in its tail.", "The rest of the states lies in shells that aren't named, such as most elements' outer s, or in no orbital, as between the atoms. Most metals' empty p shells aren't projected on, so their neighbours' counts and shares take in part of that weight."], "caution": "The crystal's structure or ground state is in some doubt; see the notes after the results.", "structure": {"cell": {"a": 3.545, "b": 14.741, "c": 18.763}, "sites": [["Nb", "4a", 0, 0, 0], ["Nb", "4c", 0, 0.0568, 0.25], ["Nb", "8f", 0, 0.2636, 0.1595], ["Nb", "8f", 0, 0.3283, 0.5263], ["Nb", "8f", 0, 0.4686, 0.1191], ["As", "4c", 0, 0.4166, 0.25], ["As", "4c", 0, 0.6958, 0.25], ["As", "8f", 0, 0.1001, 0.1169], ["As", "8f", 0, 0.1553, 0.5785]], "relaxed_in": "r²SCAN", "starting_structure": "a measured one from the Crystallography Open Database"}, "values": {"filled_shells": {"Nb 4d": {"electrons_per_atom": 4.4, "centre_eV": -2.88, "lower_mark_eV": -7.1, "upper_mark_eV": -0.7}, "As 4s": {"electrons_per_atom": 1.4, "centre_eV": -12.26, "lower_mark_eV": -13.1, "upper_mark_eV": -9.8}, "As 4p": {"electrons_per_atom": 3.5, "centre_eV": -4.48, "lower_mark_eV": -6.3, "upper_mark_eV": -2.4}}, "states_at_the_fermi_level_per_eV_per_atom": 0.5, "mean_states_per_eV_per_atom_in_ranges_from_the_fermi_level": {"−1.5 to 0 eV": 0.47, "−0.3 to 0 eV": 0.42, "0 to 0.3 eV": 0.6, "0 to 1.5 eV": 0.74}, "shares_at_the_fermi_level_percent": {"Nb 4d": 87, "As 4p": 8, "As 4s": 1, "the rest": 4}, "states_at_the_fermi_level_per_eV_per_atom_of_its_element": {"Nb 4d": 0.77, "As 4s": 0.012, "As 4p": 0.09}}, "ground_state": {"method": "r²SCAN", "program": "our DFT code", "energy_above_hull_meV_per_atom": 24, "magnetic_order": "none"}, "notes_on_the_results": {"notes": ["Within 1.5 eV of the Fermi level the density of states, per eV and atom and averaged over about 0.1 eV, is highest (0.93) at the upper end of that range. Within 1.5 eV of the Fermi level it is lowest (0.36) at −0.75 eV.", "The remaining notes are on the crystal's structure and ground state.", "Learned potentials relaxed some other structures of this formula and put them higher, and DFT didn't calculate them, so one may still be lower."]}, "run_times": {"this_property": ["Our DFT code, r²SCAN single point with density of states (28 atoms, 300 k-points, 1,444-point k-mesh for the density of states): 17 min on 16 vCPUs (AMD EPYC)."]}}